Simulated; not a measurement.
{"formula": "Hg2TeO4", "space_group": "C2/c", "property": "orbital make-up of the electronic states", "method": {"name": "r²SCAN+rVV10, with Löwdin's projections of the states", "program": "our DFT code", "known_error": "In our tests on 61 crystals, our DFT code and VASP agreed within 0.05 eV on a centre and 1 point on a share nine times in ten, but another choice of orbitals often changes a share by 10 to 60% of itself, and typically moves a centre by 0.1 eV, or by 0.3 for an early metal's d and 0.7 for a metal's p."}, "notes": ["Our DFT code projects the states on free atoms' orbitals, made orthogonal by Löwdin's method, and our own script averages over energy, so counts and shares are approximate.", "A shell's centre is the mean energy of the middle 80% of its filled states, over all its element's atoms, and its marks are the means around their 10% and 90% points. Its count includes its share of the bonds, so a formally empty shell has one too.", "What a shell has below the lowest energy that is counted, as in the 2s bands of N, O and F, is left out, so its count can be short.", "Energies are from the valence-band top, and states are counted down to −12 eV, or −17 for Hg 5d and Te 5s. A shell may have gaps between its marks, so its centre is a mean and needn't be a level. Weight in a distant band can pull a mark far out, and the centre too.", "The shares of the highest filled and the lowest empty state are means over any states that are degenerate with them. Those within 0.3 eV can differ, since a flatter band nearby can outweigh that state.", "These states are calculated without spin–orbit coupling, which would split Hg 5d and Te 5p.", "The remaining notes are on the crystal's structure and ground state.", "The gap in r²SCAN+rVV10 is typically 20 to 30% too narrow, by our tests."], "caution": "Some of these results are doubtful; see the notes after them.", "structure": {"cell": {"a": 9.219, "b": 10.435, "c": 5.082, "beta": 108.74}, "sites": [["Hg", "8f", 0.1385, 0.1418, 0.2569], ["Te", "4e", 0, 0.5813, 0.25], ["O", "8f", 0.1205, 0.444, 0.1438], ["O", "8f", 0.1388, 0.2941, 0.7158]], "relaxed_in": "r²SCAN+rVV10", "starting_structure": "a calculated one, made by putting other elements into a structure from the Materials Project or the Crystallography Open Database and relaxing it with the learned potential PET-OMat"}, "values": {"filled_shells": {"Hg 5d": {"electrons_per_atom": 9.9, "centre_eV": -5.26, "lower_mark_eV": -6.6, "upper_mark_eV": -4.0}, "Te 5s": {"electrons_per_atom": 0.7, "centre_eV": -10.25, "lower_mark_eV": -11.5, "upper_mark_eV": -8.0}, "Te 5p": {"electrons_per_atom": 1.3, "centre_eV": -5.97, "lower_mark_eV": -7.4, "upper_mark_eV": -3.5}, "O 2p": {"electrons_per_atom": 5.0, "centre_eV": -3.03, "lower_mark_eV": -6.8, "upper_mark_eV": -1.2}}, "shares_within_0.3_eV_of_the_valence_band_top_percent": {"O 2p": 43, "Hg 5d": 1, "the rest": 55}, "shares_within_0.3_eV_of_the_conduction_band_bottom_percent": {"O 2p": 29, "Te 5s": 15, "Hg 5d": 5, "Te 5p": 1, "the rest": 50}, "shares_of_the_highest_filled_state_percent": {"O 2p": 41, "Hg 5d": 1, "the rest": 58}, "shares_of_the_lowest_empty_state_percent": {"O 2p": 27, "Te 5s": 16, "Hg 5d": 6, "the rest": 51}}, "ground_state": {"method": "r²SCAN+rVV10", "program": "our DFT code", "energy_above_hull_meV_per_atom": 9, "magnetic_order": "none"}, "notes_on_the_results": {"notes": ["The rest of the states lies in shells that aren't named, such as most elements' outer s, or in no orbital, as between the atoms. At the valence-band top and conduction-band bottom it is so large that the named shells are a poor description. Most metals' empty p shells aren't projected on, so their neighbours' counts and shares take in part of that weight."]}, "run_times": {"this_property": ["Our DFT code, r²SCAN+rVV10 single point with density of states (14 atoms, 80 k-points, 972-point k-mesh for the density of states): 50 s on 16 vCPUs (Intel Xeon)."]}}